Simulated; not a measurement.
{"formula": "K2ZnPo2", "space_group": "Ibam", "property": "Bader charges", "method": {"name": "r²SCAN+rVV10, with Bader's analysis of the density", "program": "our DFT code", "known_error": "In our tests on over 100 crystals, our DFT code's and VASP's mean charges of an element differed by 0.01 e in the median, and by about 0.3 e at most, in perchlorates, where our DFT code's match a calculation with all the electrons."}, "notes": ["A Bader charge is not an oxidation state: in a salt it's usually smaller, and in an alloy it also counts how the atoms share the space.", "Our own script averages the atoms' charges, and gives any maximum of the density on a bond between two like atoms of a non-metal or metalloid to those atoms.", "The values leave out spin–orbit coupling.", "The remaining notes are on the crystal's structure and ground state.", "Nearly all the compounds of Po from which the hull is built are copies of like elements' compounds, so a missing competing phase is likelier than usual.", "Without spin–orbit coupling, the gap in r²SCAN+rVV10 of a compound of Pb, Bi or Po can be far wider than the real one, as it is in PbTe and Bi₂Te₃.", "With spin–orbit coupling a gap in r²SCAN+rVV10 is usually too narrow, so it needn't be nearer the real one than the gap without."], "structure": {"cell": {"a": 7.366, "b": 14.282, "c": 7.067}, "sites": [["K", "8j", 0.1871, 0.3615, 0], ["Zn", "4a", 0, 0, 0.25], ["Po", "8j", 0.1973, 0.1101, 0]], "relaxed_in": "r²SCAN+rVV10", "starting_structure": "a guess, made by putting other elements into another crystal's structure, with its cell estimated from like compounds, by learned potentials and a fit to DFT's volumes"}, "values": {"mean_charges_e": {"K": 0.79, "Zn": 0.43, "Po": -1.0}, "mean_basin_volumes_Å3": {"K": 23.9, "Zn": 17.4, "Po": 60.3}}, "ground_state": {"method": "r²SCAN+rVV10", "program": "our DFT code", "energy_above_hull_meV_per_atom": 0, "magnetic_order": "none"}, "run_times": {"this_property": ["Our DFT code, r²SCAN+rVV10 single point with Bader charges (10 atoms, 120 k-points): 33 s on 4 vCPUs (AMD EPYC)."]}}